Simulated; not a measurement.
{"formula": "Ba2CrTaO6", "space_group": "Fm-3m", "property": "band gap", "method": {"name": "HSE06, without phonons or spin–orbit coupling, but for the values that name the coupling", "program": "dft", "known_error": "In our tests on 44 magnetic insulators of 3d metals, HSE06 missed the measured gap, mostly an edge of absorption, by 0.7 eV on average, and was usually too wide."}, "notes": ["Whether the gap is direct is judged in the zone of the magnetic cell, which is twice as large as the crystal's primitive cell and folds its bands.", "Excitations within a partly filled d shell can absorb light far below this gap.", "That is with the moments along c, and is only an estimate, since a magnet's band edges may be other states in the two methods.", "The remaining notes are on the crystal's structure and ground state.", "r²SCAN+U can choose the wrong magnetic order, or give one to a crystal that really has none."], "caution": "The crystal's structure or ground state is in some doubt; see the notes after the results.", "structure": {"cell": {"a": 8.061}, "sites": [["Ba", "8c", 0.25, 0.25, 0.25], ["Cr", "4a", 0, 0, 0], ["Ta", "4b", 0.5, 0.5, 0.5], ["O", "24e", 0.2519, 0, 0]], "relaxed_in": "r²SCAN+U (U = 1 eV on Cr)", "starting_structure": "a calculated one from the Alexandria database"}, "values": {"band_gap_eV": 4.0, "gap_type": "indirect", "least_direct_gap_eV": 4.19, "band_gap_with_spin_orbit_eV": 3.99, "sizes_of_the_largest_moments_within_atomic_spheres_μB": {"Cr": 2.47}}, "ground_state": {"method": "r²SCAN+U", "program": "dft", "energy_above_hull_meV_per_atom": 0, "band_gap_eV": 2.79, "band_gap_with_spin_orbit_eV": 2.78, "magnetic_order": "antiferromagnetic"}, "notes_on_the_results": {"notes": ["The gap with spin–orbit coupling is HSE06's, less the 0.01 eV that the coupling takes from the gap in r²SCAN+U on this structure.", "The remaining notes are on the crystal's structure and ground state.", "In rougher runs, whose k-points may differ, another magnetic order has nearly the lowest one's energy, and a gap in r²SCAN+U that is about 0.5 eV wider."]}, "run_times": {"this_property": ["HSE06 single point with band energies (20 atoms, 32 k-points, bands at 2 k-points, spin-polarised): 39 s on 16 vCPUs (AMD EPYC)."]}}